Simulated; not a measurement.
{"formula": "LiF", "space_group": "Fm-3m", "property": "the elastic constants, and the bulk, shear and Young's moduli", "method": {"name": "small strains, starting from the crystal as relaxed in LAK", "program": "VASP 6.6.1", "run_in": "LAK", "as_run": ["VASP left the PAW compensation charge out of the functional (LNOAUGXC), except in each run's rough start in PBEsol.", "The strained cells have a finer grid for the orbitals than the relaxation had (PREC = Accurate).", "VASP strained the relaxed crystal, in LAK."], "in_general": "The cell is strained slightly along each independent direction, its atoms are relaxed, and the elastic constants are read from the stresses, in the ground state's own method and magnetic order. The moduli are Hill's means for a dense polycrystal at 0 K. They say how a perfect crystal gives at first, and nothing of when it yields or breaks. Our DFT code, VASP or ABINIT gives the forces and stresses, and our own scripts fit the constants to them. Outside our DFT code they also relax the atoms, and they correct VASP's stress for its cutoff."}, "notes": ["VASP strained the relaxed crystal, in LAK."], "values": {"bulk_modulus_in_GPa": 78, "shear_modulus_in_GPa": 57, "Young's_modulus_in_GPa": 137}, "structure": {"cell": {"a": 3.995}, "sites": [["Li", "4a", 0, 0, 0], ["F", "4b", 0.5, 0.5, 0.5]], "relaxed_in": "LAK", "starting_structure": "a measured one from the Crystallography Open Database"}, "notes_on_the_results": {"notes": ["Elastic constants in GPa (atoms relaxed under strains of about 1%): C₁₁ = 137, C₁₂ = 48.8, C₄₄ = 67.2.", "A polycrystal, by Hill's mean: bulk modulus 78.1 GPa, shear modulus 56.6 GPa, Young's modulus 137 GPa, Poisson's ratio 0.21.", "VASP left the PAW compensation charge out of the functional (LNOAUGXC), except in each run's rough start in PBEsol. The crystal was first relaxed again with that setting, which made its volume 0.3% smaller. This calculation doesn't test the error that LNOAUGXC itself brings.", "The strained cells have a finer grid for the orbitals than the relaxation had (PREC = Accurate).", "Each strained cell's stress is from a further run on its relaxed atoms, which was restarted until that stress changed by under 0.004 GPa."]}, "run_times": {"this_calculation": ["VASP, LAK single point for the elastic constants, 4 runs (2 atoms): from 33 s (7×7×7 k-mesh, light settings) to 3.4 min (10×10×10 k-mesh, restarted until its stress was steady) on 4 vCPUs, summing to 7.5 min.", "The learned potential PET-OMat, finite-difference Hessian to precondition DFT's relaxation for the elastic constants, 3 runs (2 atoms): 1 to 14 s each on 4 vCPUs, summing to 17 s.", "VASP, LAK relaxation for the elastic constants (2 atoms, 7×7×7 k-mesh, 3 steps): 76 s on 4 vCPUs (AMD EPYC).", "VASP, LAK relaxation in a fixed cell for the elastic constants, 2 runs (2 atoms, 10×10×10 k-mesh, 1 step): 1.8 to 1.9 min each on 4 vCPUs (AMD EPYC).", "Together these used 51 vCPU-minutes."]}}